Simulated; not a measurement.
{"formula": "C14H15ClN2OPd", "space_group": "P-1", "property": "orbital make-up of the electronic states", "method": {"name": "r²SCAN+rVV10, with Löwdin's projections of the states", "program": "our DFT code", "known_error": "In our tests on 61 crystals, our DFT code and VASP agreed within 0.05 eV on a centre and 1 point on a share nine times in ten, but another choice of orbitals often changes a share by 10 to 60% of itself, and typically moves a centre by 0.1 eV, or by 0.3 for an early metal's d and 0.7 for a metal's p."}, "notes": ["Our DFT code projects the states on free atoms' orbitals, made orthogonal by Löwdin's method, and our own script averages over energy, so counts and shares are approximate.", "A shell's centre is the mean energy of the middle 80% of its filled states, over all its element's atoms, and its marks are the means around their 10% and 90% points. Its count includes its share of the bonds, so a formally empty shell has one too.", "What a shell has below the lowest energy that is counted, as in the 2s bands of N, O and F, is left out, so its count can be short.", "Energies are from the valence-band top, and states are counted down to −12 eV. A shell may have gaps between its marks, so its centre is a mean and needn't be a level. Weight in a distant band can pull a mark far out, and the centre too.", "The shares of the highest filled and the lowest empty state are means over any states that are degenerate with them. Those within 0.3 eV can differ, since a flatter band nearby can outweigh that state.", "The rest of the states lies in shells that aren't named, such as most elements' outer s, or in no orbital, as between the atoms. Most metals' empty p shells aren't projected on, so their neighbours' counts and shares take in part of that weight.", "The remaining notes are on the crystal's structure and ground state.", "In a crystal of molecules, the gap in r²SCAN+rVV10 was typically 35 to 45% narrower than by G₀W₀ in our tests."], "structure": {"cell": {"a": 9.055, "b": 9.07, "c": 9.977, "alpha": 90.13, "beta": 108.75, "gamma": 115.63}, "sites": [["N", "2i", 0.2209, 0.3055, 0.0781], ["N", "2i", 0.2741, 0.1384, 0.7316], ["H", "2i", 0.0592, 0.1116, 0.6058], ["H", "2i", 0.0948, 0.8019, 0.858], ["H", "2i", 0.1692, 0.4076, 0.5318], ["H", "2i", 0.1663, 0.5842, 0.4543], ["H", "2i", 0.1721, 0.6591, 0.6996], ["H", "2i", 0.1913, 0.5034, -0.0047], ["H", "2i", 0.1893, 0.6217, 0.2186], ["H", "2i", 0.2369, 0.1093, 0.1761], ["H", "2i", 0.2373, 0.211, 0.4059], ["H", "2i", 0.2794, 0.8986, 0.114], ["H", "2i", 0.3258, 0.9791, 0.546], ["H", "2i", 0.3667, 0.5793, 0.5434], ["H", "2i", 0.4455, 0.6342, 0.7914], ["H", "2i", 0.4564, 0.8577, 0.3917], ["H", "2i", 0.4975, 0.958, 0.6807], ["Pd", "2i", 0.2391, 0.2259, 0.8962], ["C", "2i", 0.2052, 0.445, 0.0899], ["C", "2i", 0.206, 0.5106, 0.2156], ["C", "2i", 0.2126, 0.7869, 0.8996], ["C", "2i", 0.2229, 0.4316, 0.3352], ["C", "2i", 0.2308, 0.2245, 0.1909], ["C", "2i", 0.2322, 0.2831, 0.3195], ["C", "2i", 0.2298, 0.5037, 0.4734], ["C", "2i", 0.2582, 0.7099, 0.8106], ["C", "2i", 0.3192, 0.8453, 0.0432], ["C", "2i", 0.4105, 0.1142, 0.7547], ["C", "2i", 0.4145, 0.6967, 0.8629], ["C", "2i", 0.4446, 0.0435, 0.6403], ["C", "2i", 0.4728, 0.238, 0.9959], ["C", "2i", 0.4743, 0.832, 0.0957], ["O", "2i", 0.1549, 0.0938, 0.5939], ["Cl", "2i", 0.0442, 0.8046, 0.2657]], "relaxed_in": "r²SCAN+rVV10", "starting_structure": "a measured one from the Crystallography Open Database"}, "values": {"filled_shells": {"N 2p": {"electrons_per_atom": 3.4, "centre_eV": -5.71, "lower_mark_eV": -9.9, "upper_mark_eV": -1.8}, "H 1s": {"electrons_per_atom": 0.6, "centre_eV": -5.88, "lower_mark_eV": -9.8, "upper_mark_eV": -3.4}, "Pd 4d": {"electrons_per_atom": 8.8, "centre_eV": -1.68, "lower_mark_eV": -4.8, "upper_mark_eV": -0.3}, "C 2p": {"electrons_per_atom": 2.9, "centre_eV": -5.02, "lower_mark_eV": -9.3, "upper_mark_eV": -1.5}, "O 2p": {"electrons_per_atom": 4.5, "centre_eV": -5.4, "lower_mark_eV": -9.6, "upper_mark_eV": -1.6}, "Cl 3p": {"electrons_per_atom": 5.6, "centre_eV": -1.91, "lower_mark_eV": -3.5, "upper_mark_eV": -0.9}}, "shares_within_0.3_eV_of_the_valence_band_top_percent": {"C 2p": 40, "Pd 4d": 38, "N 2p": 8, "O 2p": 5, "Cl 3p": 5, "the rest": 4}, "shares_within_0.3_eV_of_the_conduction_band_bottom_percent": {"C 2p": 63, "N 2p": 21, "H 1s": 4, "O 2p": 3, "Pd 4d": 3, "Cl 3p": 1, "the rest": 6}, "shares_of_the_highest_filled_state_percent": {"C 2p": 42, "Pd 4d": 28, "N 2p": 13, "O 2p": 10, "Cl 3p": 5, "the rest": 1}, "shares_of_the_lowest_empty_state_percent": {"C 2p": 63, "N 2p": 21, "O 2p": 4, "H 1s": 4, "Pd 4d": 2, "the rest": 7}}, "ground_state": {"method": "r²SCAN+rVV10", "program": "our DFT code", "energy_above_hull_meV_per_atom": 233, "magnetic_order": "none"}, "run_times": {"this_property": ["Our DFT code, r²SCAN+rVV10 single point with density of states (68 atoms, 36 k-points, 336-point k-mesh for the density of states): 7.8 min on 16 vCPUs (Intel Xeon)."]}}